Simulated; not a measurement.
{"fragment": "NH2", "formula": "H2N", "covered_by": "CH2CHCH2*, 2 in the cell, or 1.9 a nm²", "face": "Ir(111)", "about": "Part of a network of reactions for the thermal atomic layer deposition of Ir on itself. The slab was cut from the crystal at rev-vdW-DF2's lattice (a = 3.859 Å), and is 11.1 Å thick, with its lowest 67% of atoms held. In rev-vdW-DF2's tests of this slab with Cl, CO and an adatom, a finer k-mesh than the energies' moved an energy of adsorption by up to 0.02 eV (1.0%), a wider cell (where the site was the same) by 0.05 eV (2.3%), and more held layers by 0.06 eV (2.9%), where the percentages are of those energies' mean size.", "method": "Plane-wave PAW DFT in our DFT code. rev-vdW-DF2 made the structures and vibrations, from starts that learned potentials proposed, and r²SCAN+rVV10, optB88-vdW and RPBE are single points on those structures. optB88-vdW is close kin to rev-vdW-DF2, so their agreement shows little. RPBE has no dispersion, so it binds large fragments too weakly, to the slab and to each other. A star marks what is adsorbed. Energies are electronic, with no zero-point energy unless they say so. PET-MAD ran with D3 dispersion. The slab is Ir96, with its lowest 64 atoms held, in a cell of 1.03 nm² by 27.5 Å, with a dipole correction. Its k-mesh is 2×2 shifted for structures and 3×3 shifted for energies, which are extrapolated from a Gaussian smearing of 0.2 eV. Each energy had a search for lower electronic states. rev-vdW-DF2's also tested for a magnet, and the other methods have spin only where it found one. In a bond or a structure the slab's atoms are marked (s) and the layer's (l), and z is from the slab's highest atom under the layer alone. Atoms count as bonded within 1.22 times the sum of their covalent radii plus 0.1 Å, and hollows of different stacking aren't told apart. Wavenumbers are with the slab held still, so by the reduced mass the stretch of a bond to one of its atoms is too low, by up to about half where that atom is much the lighter. The layer is held still too, so the stretch of a heavy atom's bond to one of its light atoms can be several times too low. The layer's copies are spectators, and whatever the equation names is added to them. Every structure has that same count, which stay whole on the slab but are arranged anew, and its energy is taken against the layer alone, as its own search arranged it, which needn't be the lowest way. What is added can squeeze the spectators into the rest of a small cell, which can cost more than on a wide face at this coverage. Only a metal atom that is added, bare or in a complex, may bond to spectators, and not if one of its ligands is their like. Any other bond to one counts as another species, and so as another step. Whether such a layer would form, or last at a process's temperature, isn't tested here.", "the_layer_alone_in_rev-vdW-DF2": {"copies_by_their_bonds": {"C to 1 Ir (×3)": 2}}, "known_errors": ["Against 9 binding energies of H, O and small molecules on Ru, Rh and Ir, derived from measurements, the mean absolute error was 0.33 eV (29% of the mean size) in rev-vdW-DF2, 0.49 (43%) in r²SCAN+rVV10, 0.33 (29%) in optB88-vdW and 0.29 (25%) in RPBE. In rev-vdW-DF2, all of them were too strong. RPBE's error is mostly that of NH₃ and two alkanes, which it binds too weakly or not at all. In rev-vdW-DF2, 7 differences between them of over 0.2 eV (0.61 on average) were 25% off, and 100% had the right sign. So rev-vdW-DF2 missed our pass mark (0.2 eV and 25%, with differences under 50% off and 85% right in sign). Trends between faces are barely tested. No measured case had a halogen, a precursor or a large ligand, or was on Mo or a compound.", "That check is of clean faces. Among spectators only two values were checked, water's binding among O on Ru and CO's barrier to burning among O on Rh (with 0.44 of a layer, against the measured 0.5), and the mean absolute error was 0.18 eV (20% of the mean size) in rev-vdW-DF2, 0.33 (37%) in r²SCAN+rVV10, 0.18 (21%) in optB88-vdW and 0.27 (30%) in RPBE. These are too few for a pass.", "A lower arrangement may exist. A fragment that is no step's reactant has seldom had such a start.", "Of 161 random states and tops on covered faces, a search twice as long from another seed found one lower by over 0.1 eV for 29 (18%), by 1.12 eV at most, and only a higher one for 25. It found one for 1 of the 2 that had none.", "In 14 random cases with no spin in the narrower cells, VASP's r²SCAN+rVV10 gave the saddles' heights over their two ends within 0.008 eV of this program's on average (1.0% of their mean size), and 0.04 eV at worst."], "search": "The learned potential PET-MAD relaxed 72 starts, and then 32 changes to the lowest. Some were set aside, as a spectator broke up (5 starts); it bonded to a spectator (5 starts). Another learned potential relaxed the lowest again. DFT relaxed 5 of the proposed structures.", "reaction": "NH3(g) → NH2* + 0.5 H2(g)", "its_energy_eV": {"covered": {"rev-vdW-DF2": -0.3, "r²SCAN+rVV10": -0.38, "optB88-vdW": -0.29, "RPBE": 0.28, "range": "0.66 eV, 211% of their mean size (0.09 eV without RPBE)", "signs": "differ, but only by RPBE's"}, "clean": {"rev-vdW-DF2": -0.5, "r²SCAN+rVV10": -0.61, "optB88-vdW": -0.47, "RPBE": 0.08}}, "rise_from_the_clean_face_eV": {"rev-vdW-DF2": 0.2, "r²SCAN+rVV10": 0.22, "optB88-vdW": 0.18, "RPBE": 0.2, "range": "0.04 eV, 20% of their mean size (0.04 eV without RPBE)", "signs": "agree"}, "in_rev-vdW-DF2": {"bonded": "N to 2 Ir", "bonded_on_the_clean_face": "N to 2 Ir", "bonds_to_the_slab_Å": {"N1–Ir(s)": [2.1, 2.1]}, "own_bonds_Å": {"N1–H2": 1.02, "N1–H3": 1.02}, "bader_charge_e": -0.23, "bader_charges_e": {"N1": -0.97, "H2": 0.37, "H3": 0.37}, "work_function_eV": {"the_layer_alone": 4.49, "with_it": 4.12}, "wavenumbers_cm-1": "222 331 495 707 758 782 1474 3315 3420", "to_the_nearest_spectators_Å": ["H3–H(l) 3.41", "H3–C(l) 3.45"], "structure_Å": "N1 0.00 0.00 1.50; H2 -0.01 0.84 2.09; H3 0.01 -0.85 2.07; Ir(s) 1.34 0.04 -0.12; Ir(s) -1.36 0.03 -0.10; H(l) -0.96 -4.09 2.47; C(l) 3.10 -2.36 1.99"}, "run_times": ["a search for a fragment's layers with the learned potential PET-MAD (152 atoms): 3,305 s on 16 vCPUs (AMD EPYC).", "anneals by molecular dynamics, and relaxations with a learned potential, and not DFT (112 atoms): 85 s on one shared H100.", "relaxations with a learned potential, and not DFT, 2 runs (112 to 115 atoms): 1 to 2 s each on one shared H100.", "rev-vdW-DF2 relaxation of a slab in our DFT code, 10 runs (112 to 115 atoms): 121 to 491 s each on 16 vCPUs (AMD EPYC, Intel Xeon).", "rev-vdW-DF2 single point on a slab in our DFT code, with a search for lower electronic states, 4 runs (112 to 115 atoms): 60 to 976 s each on 16 vCPUs (AMD EPYC, Intel Xeon).", "a search for a fragment's poses with the learned potential PET-MAD (99 atoms): 102 s on 16 vCPUs (AMD EPYC).", "a search for a fragment's poses among spectators with the learned potential PET-MAD (115 atoms): 452 s on 16 vCPUs (Intel Xeon).", "r²SCAN+rVV10 single point on a slab in our DFT code, with a search for lower electronic states, 2 runs (112 to 115 atoms): 222 to 484 s each on 16 vCPUs (AMD EPYC, Intel Xeon).", "optB88-vdW single point on a slab in our DFT code, with a search for lower electronic states, 2 runs (112 to 115 atoms): 84 to 142 s each on 16 vCPUs (Intel Xeon).", "RPBE single point on a slab in our DFT code, with a search for lower electronic states, 2 runs (112 to 115 atoms): 62 to 75 s each on 16 vCPUs (AMD EPYC).", "rev-vdW-DF2 force constants of an adsorbate by finite differences in our DFT code (115 atoms): 431 s on 16 vCPUs (AMD EPYC)."]}